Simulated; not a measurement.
{"formula": "CsInTe2", "space_group": "C2/c", "property": "relaxed structure and ground state", "method": {"name": "revPBE+D3", "program": "dft", "in_general": "The crystal is relaxed with density functional theory in a plane-wave PAW code, using revPBE+D3, with spin. That is revPBE, a GGA functional, with the D3(BJ) correction for dispersion forces. DFT starts from a learned potential's guess (PET-MAD or PET-OMat) where that lies near the starting structure, and from the starting structure too where the guess goes far. A few collinear magnetic orders are tried wherever a moment survives, and the relaxation keeps the starting symmetry unless such an order lowers it. All this is at 0 K, for perfectly ordered crystals, without zero-point energy, spin–orbit coupling or a Hubbard U.", "caveats": ["Spin–orbit coupling, which is left out, may narrow this gap. In our tests on 257 tellurides, pooled over methods from PBE and r²SCAN to hybrids and G₀W₀, it took 0.2 eV off the gap in the median, and up to 0.6."]}, "values": {"volume_Å3_per_atom": 42.19, "density_g_per_cm3": 4.95, "formation_energy_eV_per_atom": -0.654, "band_gap_eV": 1.53, "least_direct_gap_eV": 1.54, "magnetic_order": "none"}, "structure": {"cell": {"a": 12.382, "b": 12.382, "c": 17.687, "beta": 95.28}, "sites": [["Cs", "8f", 0.0183, 0.1575, 0.4006], ["Cs", "8f", 0.2286, 0.4118, 0.112], ["In", "8f", 0.1136, 0.2174, 0.6632], ["In", "8f", 0.1364, 0.4669, 0.8356], ["Te", "4e", 0, 0.3888, 0.25], ["Te", "4e", 0, 0.9256, 0.25], ["Te", "8f", 0.0158, 0.3519, 0.9357], ["Te", "8f", 0.2323, 0.0979, 0.563], ["Te", "8f", 0.231, 0.1596, 0.2488]], "relaxed_in": "revPBE+D3", "starting_structure": "a measured one from the Crystallography Open Database", "before_relaxation": {"space_group": "C2/c", "cell": {"a": 12.355, "b": 12.362, "c": 18.105, "beta": 99.89}, "sites": [["Cs", "8f", 0.0361, 0.1874, 0.3966], ["Cs", "8f", 0.2154, 0.4372, 0.1108], ["In", "8f", 0.1031, 0.1877, 0.6654], ["In", "8f", 0.1458, 0.4369, 0.8336], ["Te", "4e", 0, 0.4222, 0.25], ["Te", "4e", 0, 0.9527, 0.25], ["Te", "8f", 0.0461, 0.3127, 0.9304], ["Te", "8f", 0.2049, 0.0614, 0.5698], ["Te", "8f", 0.235, 0.1878, 0.2507]]}}, "measured": ["Measured at an unlisted temperature: a = 12.355 Å, b = 12.362 Å, c = 18.105 Å and β = 99.89° (Lin et al., Inorganic Chemistry, 2013; COD 4336326). The relaxed volume is 0.9% smaller. In the measured cell, the relaxed fractional coordinates put the farthest atom 0.63 Å from its measured place."], "notes_on_the_results": {"notes": ["Relaxed CsInTe₂: space group C2/c, 32 atoms in the primitive cell, 42.19 Å³ per atom, 4.95 g/cm³", "Neighbours: Cs1 has 8 Te at 3.80 to 4.52 Å and 2 Cs at 4.38 and 4.39 Å. Cs2 has 8 Te at 3.91 to 4.68 Å, 2 Cs at 4.38 and 4.39 Å and 2 In at 4.48 and 4.56 Å. In1 and In2 have 4 Te at 2.80 to 2.82 Å [InTe₄ tetrahedron, angles 102 to 115°]. Te1, Te2 and Te5 have 2 In at 2.80 to 2.81 Å (101 to 102° apart) and 4 Cs at 3.87 to 3.97 Å. Te3 and Te4 have 2 In at 2.81 to 2.82 Å (102° apart) and 4 Cs at 3.80 to 4.68 Å.", "DFT ends in this structure from a learned potential's guess, which lay near the starting structure.", "Formation energy: −0.654 eV per atom, from bcc Cs (space group Im-3m), fcc In (space group Fm-3m, not its usual form) and trigonal Te (space group P3_121).", "Magnetism: no moments survive from a start with parallel spins.", "Band gap (revPBE+D3): 1.53 eV, indirect, from a point near k = (0.3, 0.29, −0.06) to Γ. At their nearest, the two edges' k-points lie 0.21 Å⁻¹ apart. The least direct gap is 1.54 eV, at Γ. Spin–orbit coupling, which is left out, may narrow this gap. In our tests on 257 tellurides, pooled over methods from PBE and r²SCAN to hybrids and G₀W₀, it took 0.2 eV off the gap in the median, and up to 0.6. Here k is in the reciprocal axes of the conventional cell."]}, "run_times": {"this_calculation": ["The learned potential PET-MAD, first guess at the structure, which DFT may not use (32 atoms): 13 s on 4 vCPUs (AMD EPYC).", "revPBE+D3 single point (32 atoms, 9 k-points, spin-polarised): 17 s on 16 vCPUs (Intel Xeon).", "revPBE+D3 relaxation, 2 runs (32 atoms): 40 s (30 k-points, 4 steps) and 1.7 min (9 k-points, 13 steps) on 16 vCPUs (Intel Xeon).", "revPBE+D3 single point with band energies, 4 runs (32 atoms, 9 k-points): from 22 s (bands at 22 k-points) to 87 s (bands at 46 k-points) on 16 vCPUs (Intel Xeon), summing to 2.6 min.", "s-dftd3, D3 dispersion energies at several volumes (32 atoms): 1 s on 4 vCPUs (Intel Xeon).", "Together these used 84 vCPU-minutes."]}}